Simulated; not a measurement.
{"formula": "Na2Cu(SO4)2·2H2O", "space_group": "P2_1/c", "property": "refractive index and optical absorption", "method": {"name": "r²SCAN by independent particles, moved to HSE06's gap, without excitons, local fields, phonons or spin–orbit coupling", "program": "dft", "known_error": "We have no test on magnets, and in our tests on 54 other crystals with direct gaps over 1.2 eV, it missed the refractive index measured below the gap by 3% on average."}, "notes": ["The onsets share the error of HSE06's gap. In our tests on nine magnetic oxides of copper, HSE06's gap was always wider than the measured one, by 1.4 eV on average.", "Coordinates of k are in the reciprocal axes of the conventional cell.", "The remaining notes are on the crystal's structure and ground state.", "r²SCAN can choose the wrong magnetic order, or give one to a crystal that really has none."], "caution": "Some of these results are doubtful; see the notes after them.", "structure": {"cell": {"a": 5.769, "b": 12.597, "c": 5.546, "beta": 109.02}, "sites": [["Na", "4e", 0.4288, 0.124, 0.7918], ["Cu", "2a", 0, 0, 0], ["H", "4e", 0.0688, 0.2006, 0.018], ["H", "4e", 0.2934, 0.1451, 0.2182], ["S", "4e", 0.2405, 0.6183, 0.0423], ["O", "4e", 0.0034, 0.6725, 0.9833], ["O", "4e", 0.1694, 0.1351, 0.049], ["O", "4e", 0.2355, 0.5422, 0.8304], ["O", "4e", 0.2973, 0.5578, 0.2825], ["O", "4e", 0.4417, 0.6941, 0.0574]], "relaxed_in": "r²SCAN", "starting_structure": "a measured one from the Crystallography Open Database"}, "values": {"refractive_index_at_long_wavelengths": 1.57, "electronic_permittivity": 2.46, "refractive_index_at_589_nm": 1.58, "refractive_index_at_589_nm_by_polarisation": {"at 24° from a": 1.55, "along b": 1.58, "at 43° from c": 1.62}, "birefringence_at_long_wavelengths": 0.067, "birefringence_at_589_nm": 0.075, "abbe_number": 59, "onset_of_direct_absorption_at_1_per_μm_eV": 4.26, "onset_above_band_gap_eV": 0.02, "onset_of_direct_absorption_at_10_per_μm_eV": 5.22, "direct_absorption_at_589_nm_per_μm": 0, "efficiency_of_an_ideal_solar_cell_0.5_μm_thick_by_direct_absorption_percent": 0.0}, "measured": ["Measured: refractive index 1.578 (kroehnkite, at 589 nm, biaxial crystal).", "Measured: refractive index 1.578 (kroehnkite, at 589 nm, single listed value)."], "ground_state": {"method": "r²SCAN", "program": "dft", "energy_above_hull_meV_per_atom": 0, "magnetic_order": "ferromagnetic", "kind_of_order_is_decided_in_this_method": false}, "notes_on_the_results": {"notes": ["Every transition is moved up by 2.57 eV, which makes the least direct gap 4.25 eV, as in HSE06. That is also its band gap, to within 0.02 eV.", "The transition across r²SCAN's least direct gap, at the zone-boundary point k = (0.5, 0, 0), is forbidden or nearly so: its Kane energy 2|p|²/m is under 0.01 eV. No transition at that point up to 3.0 eV higher has a mean Kane energy of 1 eV.", "Some polarisation reaches 1 per μm at 4.25 eV, but from 4.56 to 4.81 eV none does, and only at 5.10 eV do they all.", "Up to 11 eV, the mean ε₂, smoothed, has 5 peaks, of which the lowest in energy and the most prominent are 0.28 at 4.4 eV, 0.93 at 5.4 eV, 0.67 at 6.8 eV and 0.52 at 9.6 eV.", "The shift exceeds the gap that it corrects, so the strength of the absorption near the edge is uncertain. Where that absorption is strong, the index is uncertain too, even at long wavelengths. In a magnet one shift for all transitions is crude, and those within an ion's own shell, which colour many such crystals, are missing.", "A weaker band lies below the main absorption, and the onset at 1 per μm may be either's.", "The remaining notes are on the crystal's structure and ground state.", "The magnetic order is undecided, since the lowest states are too close to rank with confidence.", "Without a U, the gap in r²SCAN of a compound with moments on an open d shell can be several times too narrow."]}, "run_times": {"this_property": ["HSE06 single point with band energies (38 atoms, 20 k-points, bands at 1 k-point, spin-polarised): 5.9 min on 16 vCPUs (Intel Xeon).", "r²SCAN single point with independent-particle optics, 2 runs (38 atoms, 96 k-points, spin-polarised): 73 s (1 k-point for the optics, 50 empty bands) and 18 min (93 empty bands) on 16 vCPUs (Intel Xeon).", "Together these used 6.6 vCPU-hours."]}}